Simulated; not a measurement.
{"formula": "LaZr8", "space_group": "I4/mmm", "property": "plasma frequency and Fermi velocity", "method": {"name": "r²SCAN", "program": "The DFT code and BoltzTraP2 26.3.1", "known_error": "In our tests on 28 metals, its plasma frequencies missed the measured ones by 13% in the median and were mostly too high, most of all in the magnets Fe and FeSn, at 1.7 and 2.6 times the measured."}, "notes": ["BoltzTraP2 interpolated the bands from 4305 irreducible k-points. The sums over the Fermi surface are at 300 K, without spin–orbit coupling. The plasma frequency is Drude's, unscreened. All electrons are taken to have one mean free path λ, which isn't calculated. Correlations that make electrons heavier are left out."], "structure": {"cell": {"a": 9.849, "c": 4.515}, "sites": [["La", "2a", 0, 0, 0], ["Zr", "8h", 0.327, 0.327, 0], ["Zr", "8i", 0.3378, 0, 0]], "relaxed_in": "r²SCAN", "starting_structure": "a calculated one from the Alexandria database"}, "values": {"plasma_frequency_eV": 3.76, "rms_fermi_velocity_1e5_m_per_s": 3.02, "resistivity_times_mean_free_path_1e-16_ohm_m2": 11.6, "lowest_plasma_frequency_eV": 3.6, "highest_plasma_frequency_eV": 4.06, "resistivity_times_mean_free_path_along_best_axis_1e-16_ohm_m2": 10.1, "resistivity_times_mean_free_path_along_worst_axis_1e-16_ohm_m2": 12.6}, "ground_state": {"method": "r²SCAN", "program": "dft", "energy_above_hull_meV_per_atom": 124, "magnetic_order": "none"}, "notes_on_the_results": {"notes": ["The plasma frequency is 3.60 eV in the ab plane and 4.06 along c, with a root mean square of 3.76. On their own k-mesh, these sums have 1.44 states per eV and atom at the Fermi level.", "The resistivity times λ is 12.6 × 10⁻¹⁶ Ω m² in the ab plane and 10.1 along c, with a harmonic mean of 11.6."]}, "run_times": {"this_property": ["r²SCAN single point with band energies (9 atoms, 192 k-points, bands at 42 k-points): 16 s on 4 vCPUs (Intel Xeon).", "r²SCAN single point with band energies, 12 runs (9 atoms, 192 k-points): from 11 s (bands at 110 k-points) to 33 s (bands at 1,595 k-points) on 16 vCPUs (AMD EPYC), summing to 4.0 min.", "BoltzTraP2, band interpolation and Boltzmann transport, 5 runs (9 atoms, 11 bands): from 4 s (42 irreducible k-points) to 25 s (1,595 irreducible k-points) on 4 vCPUs (Intel Xeon), summing to 45 s.", "BoltzTraP2, band interpolation and Boltzmann transport (9 atoms, 11 bands, 4,305 irreducible k-points): 2.2 min on 32 vCPUs (AMD EPYC).", "Together these used 2.3 vCPU-hours."]}}